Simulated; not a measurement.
{"formula": "Mg2Si", "space_group": "Fm-3m", "property": "the electronic permittivity and Born charges in a chosen functional, on the same structure", "method": {"name": "the electrons' response, starting from the crystal as relaxed in r²SCAN", "program": "our DFT code", "settings": {"functional": "r2scan"}, "run_in": "r²SCAN", "as_run": ["Our DFT code calculated the response to a field by perturbation theory in r²SCAN, on the structure from r²SCAN."], "by_quantity": ["birefringence: r²SCAN, on the structure from r²SCAN, of the electrons alone, at long wavelengths; in size", "electronic permittivity: r²SCAN, on the structure from r²SCAN", "refractive index: r²SCAN, on the structure from r²SCAN, of the electrons alone, at long wavelengths"], "in_general": "Perturbation theory in the chosen functional, with no U, gives the electrons' response to a uniform field, with local fields and exchange and correlation. The structure and magnetic order stay the ground state's, so a difference between functionals is the electrons' alone. Against about 20 crystals' measurements, the mean permittivity in PBEsol was typically 10% high, in r²SCAN 4% high and in HSE06 2% off, more at narrow gaps. Our DFT code, or in a repeat VASP, gives the permittivity and the Born charges, and our own scripts impose the crystal's symmetry and the charges' sum rule, and take square roots for the indices."}, "notes": ["Our DFT code calculated the response to a field by perturbation theory in r²SCAN, on the structure from r²SCAN."], "values": {"electronic_permittivity_in_r²SCAN": 12.77, "refractive_index_in_r²SCAN": 3.573, "birefringence_in_r²SCAN": 0}, "structure": {"cell": {"a": 6.338}, "sites": [["Mg", "8c", 0.25, 0.25, 0.25], ["Si", "4a", 0, 0, 0]], "relaxed_in": "r²SCAN", "starting_structure": "a measured one from the Crystallography Open Database"}, "notes_on_the_results": {"notes": ["Electronic permittivity ε∞, with the ions held: 12.77. Well below the gap and above the vibrations, the mean gives a refractive index of 3.573.", "Born charges in e, as means over directions: Mg +1.80, Si −3.60."]}, "run_times": {"this_calculation": ["Our DFT code, r²SCAN single point (3 atoms, 6×6×6 k-mesh): 1 s on 4 vCPUs (Intel Xeon).", "Our DFT code, r²SCAN DFPT permittivity and Born charges with their ground state (3 atoms, 6×6×6 k-mesh, 8×8×8 k-mesh for the field's response in a reduced basis): 19 s on 4 vCPUs (Intel Xeon).", "Together these used 80 vCPU-seconds."]}}